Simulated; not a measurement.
{"step": "the O vacancy + H₂ → 2 H on its cations", "site": "a vacancy of O", "place": "1.9 Å into the rutile SnO₂ from interface 1, rutile SnO₂(101) under amorphous SiO₂", "stack": "amorphous SiO₂ on rutile SnO₂(101)", "series": ["the reactions of one O vacancy (at O122, a vacancy of O) in a stack of amorphous SiO₂ on rutile SnO₂(101), by the reagent"], "model": "The clean cell has 270 atoms and is 12.4 × 11.1 Å in the plane. It repeats 13 Å of rutile SnO₂ and 13 Å of amorphous SiO₂, with no vacuum. The periodic stack has 13 Å of rutile SnO₂(101), at its own lattice, and 13 Å of amorphous SiO₂, with two abrupt interfaces and no hydrogen. The glass was melted and quenched between the crystal's faces, with springs to keep the crystal whole, on the learned potential NEP89, and then annealed on the learned potential PET-MAD, while a restraint kept the layers from polarising along the normal. This one was chosen from 8 that r²SCAN relaxed, by their energies, gaps, built-in fields and odd coordinations. r²SCAN aged it by keeping whichever of 210 local disturbances lowered it, and relaxed its atoms and its period. In r²SCAN its highest filled orbital is a tail state, mostly on one O atom. It is one model of many possible local structures. In HSE06 the clean stack has filled states on O up to 0.5 eV over the crystal's valence edge, which can take a hole from a defect.", "method": "Plane-wave PAW DFT in our DFT code, with waves that fade out about a cutoff of 510 eV and end at 561, the one k-point (¼, ¼, ¼) and 0.01 eV of Gaussian smearing. A model of springs sketched routes for this step, with its possible partners and the sides from which they meet. PET-MAD and another learned potential followed those, and proposed 2 routes. The meta-GGA r²SCAN took a single point at each one's top, and relaxed the ends of each, with all atoms free in a fixed lattice. It ran a climbing-image nudged elastic band of five inner images on 1 of them. The screened hybrid HSE06 then relaxed that route's ends and band again. The values in the double range-separated hybrid HISS are single points on HSE06's structures. The values in r²SCAN+rVV10 and the GGA RPBE are single points on r²SCAN's structures. The periodic images of each stage's fitted dipole are removed by this study's own model of layered dielectrics. Every functional's start, top and end were solved with a search for lower electronic states. This is one step at one site of one model, and another mechanism can be lower. The energies have no vibrations, tunnelling or temperature.", "known_errors": "Against 10 measured activation energies of H₂'s reaction with dangling bonds and of the H's loss, with zero-point terms, HSE06 was 0.35 eV off on average (16% of their size). That missed our marks, but beat predicting no change between like cases. The others' mean misses were: HISS 0.36 eV (17%), r²SCAN 0.39 eV (18%). At the Si and Ge of a channel, its barriers counted from H₂ in the gas were on average 0.33 eV too low (21%), and its energies to free an H atom 0.48 eV too high (18%). Some of the measured barriers count from H₂ dissolved in the oxide, which could move that first error by 0.1 eV (6%) either way. Those are all in Si, SiGe, SiC or SiO₂, and no other material's, passivant's or step's energy was checked. In 162 cases drawn at random, a wider search from another seed found a top over 0.1 eV lower in r²SCAN for 11, by up to 1.05 eV (65% of its barrier). In 124 cases, VASP's r²SCAN barrier on the same structures differed by 0.01 eV on average (0.9%). A site alone was relaxed once from the clean stack's structure, with no search for lower forms. ", "notes": ["In HSE06 and r²SCAN the start's H₂ is stretched, so it is bound to the site and not free.", "The two paths differ in whether Sn33–H272 changes, so some of the functionals' spread may come from that."], "conventions": "The reaction energy is the end's less the start's. Each is this route's own local minimum, with the reactants or the products side by side, and their lowest form can lie well under it. Atoms keep their numbers in the clean stack, but for added ones and the site's own H, which follow those, and z runs across the layers. Each near atom is given in one periodic image, so a bond may cross the cell's edge. An IAO charge is an atom's charge in our DFT code's intrinsic atomic orbitals.", "bonds_in_HSE06": {"broken": ["H271–H272"], "formed": ["Sn42–H272", "Sn44–H271"]}, "barrier_eV": {"HSE06": 0.16, "HISS": 0.13, "r²SCAN": 0.12, "r²SCAN+rVV10": 0.13, "RPBE": 0.23}, "reverse_barrier_eV": {"HSE06": 1.52, "HISS": 1.73, "r²SCAN": 1.49, "r²SCAN+rVV10": 1.49, "RPBE": 1.24}, "reaction_energy_eV": {"HISS": -1.6, "r²SCAN+rVV10": -1.37, "RPBE": -1.01}, "eV over the neutral site alone and H₂ in the gas": {"start": {"HSE06": 1.34, "HISS": 1.34, "r²SCAN": 1.34, "r²SCAN+rVV10": 1.24, "RPBE": 1.66}, "end": {"HSE06": -0.01, "HISS": -0.25, "r²SCAN": -0.02, "r²SCAN+rVV10": -0.13, "RPBE": 0.65}}, "agreement_of_the_functionals": {"spread_of_the_barrier": "0.11 eV, or 69% of HSE06's barrier", "all_give_the_reaction_energy_one_sign": true}, "paths": {"HSE06": {"distance_along_it_angstrom": [0.0, 0.41, 1.1, 1.66, 2.24, 2.85, 3.37], "uncorrected_energy_eV": [0.0, 0.04, 0.16, -0.22, -0.87, -1.26], "lengths_angstrom": {"Sn33–H272": [2.36, 2.31, 2.32, 2.17, 1.91, 1.95, 2.07], "Sn42–H271": [2.28, 2.26, 2.26, 2.35, 2.39, 2.64, 2.93], "Sn42–H272": [2.34, 2.22, 1.98, 1.86, 1.94, 1.93, 1.9], "Sn44–H271": [2.34, 2.22, 1.93, 1.66, 1.65, 1.67, 1.68], "H271–H272": [0.78, 0.79, 0.88, 1.35, 2.3, 2.53]}}, "r²SCAN": {"distance_along_it_angstrom": [0.0, 0.51, 1.03, 1.65, 2.23, 2.79, 3.4], "uncorrected_energy_eV": [0.0, 0.06, 0.12, -0.25, -0.87, -1.23], "lengths_angstrom": {"Sn33–H272": [2.36, 2.29, 2.26, 2.07, 1.88, 1.93, 2.06], "Sn42–H271": [2.26, 2.25, 2.26, 2.31, 2.36, 2.58, 2.94], "Sn42–H272": [2.34, 2.2, 2.04, 1.92, 1.95, 1.94, 1.9], "Sn44–H271": [2.34, 2.18, 1.96, 1.68, 1.66, 1.67, 1.68], "H271–H272": [0.78, 0.79, 0.87, 1.92, 2.28, 2.56]}}}, "hydrogen's_vibrations_in_r²SCAN": {"moving_atoms_with_all_others_held": ["H271", "H272"], "harmonic_modes_per_cm": {"start": [382, 564, 601, 701, 1085, 3683], "top": [183, 397, 811, 957, 1232, 2462], "end": [522, 632, 723, 950, 1334, 2004], "H₂ in the gas": [4437]}, "note": "The top's unstable mode needs atoms that are held here, so it isn't among these, and the top's zero-point term keeps a mode too many.", "zero_point_energy_to_add_eV": {"barrier": {"H": -0.06, "D": -0.043}, "top_over_H₂_in_the_gas": {"H": 0.1, "D": 0.07}, "reverse_barrier": {"H": -0.008, "D": -0.005}, "reaction_energy": {"H": -0.053, "D": -0.037}}}, "rates": {"about": "Estimates as (kT/h) exp(−barrier/kT), with any zero-point term above, and with no entropy or tunnelling. They are for atoms that already lie as at that end, so the supply of a reactant isn't in them. A barrier under 0.15 eV has none, nor has a path with no top between its ends, or an end that is held or that lies over a dip. The isotope ratio is from the harmonic partition functions of the modes above. An error of 0.1 eV is a factor of 18 at 125 °C, and of 6 at 400 °C.", "forward at 125 °C": {"log10_per_second": {"RPBE": 10.8}, "rate_over_that_with_D_for_every_moving_H": 1.6}, "forward at 400 °C": {"log10_per_second": {"RPBE": 11.9}, "rate_over_that_with_D_for_every_moving_H": 1.3}, "reverse at 125 °C": {"log10_per_second": {"HSE06": -6.2, "HISS": -8.9, "r²SCAN": -5.8, "r²SCAN+rVV10": -5.8, "RPBE": -2.7}, "spread_in_decades": 6.2, "rate_over_that_with_D_for_every_moving_H": 0.9}, "reverse at 400 °C": {"log10_per_second": {"HSE06": 1.8, "HISS": 0.3, "r²SCAN": 2.1, "r²SCAN+rVV10": 2.1, "RPBE": 3.9}, "spread_in_decades": 3.6, "rate_over_that_with_D_for_every_moving_H": 0.9}}, "electrons_in_HSE06": {"gap of rutile SnO₂, eV": 2.86, "start": {"iao_charges": {"H271": -0.07, "H272": 0.11, "Sn44": 1.03, "Sn42": 1.77, "Sn33": 1.73}, "localised orbitals over the valence edge of rutile SnO₂": [{"eV": 1.71, "spin": "both", "filling": 1.0, "largest_shares": {"Sn44": 0.39, "O115": 0.13, "O227": 0.1, "H271": 0.07}}, {"eV": 4.8, "spin": "both", "filling": 0.0, "largest_shares": {"Sn42": 0.08, "Sn33": 0.06, "H271": 0.06, "Sn4": 0.03}}]}, "top": {"iao_charges": {"H271": 0.02, "H272": -0.08, "Sn44": 1.15, "Sn42": 1.75, "Sn33": 1.72}, "localised orbitals over the valence edge of rutile SnO₂": [{"eV": 1.73, "spin": "both", "filling": 1.0, "largest_shares": {"Sn44": 0.29, "H271": 0.13, "O115": 0.12, "H272": 0.1}}]}, "end": {"iao_charges": {"H271": -0.06, "H272": -0.27, "Sn44": 1.48, "Sn42": 1.7, "Sn33": 1.7}, "localised orbitals over the valence edge of rutile SnO₂": [{"eV": 4.5, "spin": "both", "filling": 0.0, "largest_shares": {"H272": 0.07, "Sn33": 0.06, "Sn42": 0.06, "O107": 0.04}}]}}, "ends_in_HSE06": {"start": [{"atom": "H271", "bonds_angstrom": {"H272": 0.778}}, {"atom": "H272", "bonds_angstrom": {"H271": 0.778}}, {"atom": "Sn44", "bonds_angstrom": {"O141": 2.057, "O115": 2.137, "O107": 2.284, "O227": 2.438}, "bond_angles_degrees": [81.0, 81.8, 86.9, 87.2, 92.9, 161.5]}, {"atom": "Sn42", "bonds_angstrom": {"O267": 1.935, "O118": 2.0, "O212": 2.029, "O254": 2.03, "O105": 2.068}}, {"atom": "Sn33", "bonds_angstrom": {"O68": 1.969, "O107": 1.972, "O93": 2.069, "O72": 2.07, "O87": 2.079}}], "end": [{"atom": "H271", "bonds_angstrom": {"Sn44": 1.679}}, {"atom": "H272", "bonds_angstrom": {"Sn42": 1.898, "Sn33": 2.066}, "bond_angles_degrees": [143.1]}, {"atom": "Sn44", "bonds_angstrom": {"H271": 1.679, "O141": 1.98, "O107": 2.031, "O115": 2.04, "O227": 2.271}}, {"atom": "Sn42", "bonds_angstrom": {"H272": 1.898, "O267": 1.955, "O118": 2.029, "O254": 2.054, "O105": 2.063, "O212": 2.154}}, {"atom": "Sn33", "bonds_angstrom": {"O68": 2.016, "O107": 2.032, "O72": 2.041, "O87": 2.055, "H272": 2.066, "O93": 2.073}}]}, "near_atoms_in_HSE06_angstrom": {"start": {"H272": [-0.37, 0.33, -0.56], "H271": [-0.34, -0.21, 0.0], "Sn42": [0.59, 1.24], "Sn33": [0.39, -1.6, -1.71], "O105": [0.24, 2.2, -0.65], "O118": [2.26, 0.9, 0.29], "O87": [-1.3, -0.58, -2.36], "Sn44": [-1.33, -1.87, 1.31], "O72": [0.04, -2.37], "O94": [-2.49, 1.48, -0.71], "O267": [0.82, 0.48, 2.89], "O93": [2.04, -2.15, -0.59], "O107": [-0.74, -2.84, -0.67], "O254": [-1.19, 2.14, 1.95], "Sn31": [2.06, 1.88, -1.56], "O115": [-3.03, -1.31, 0.15], "Sn38": [-3.24, -0.29, -1.54], "Sn34": [3.05, -1.58], "O227": [0.66, -3.06, 2.08], "O212": [1.01, 3.23, 2.12], "O68": [0.9, -2.29, -3.48], "O135": [-3.98, 0.73, 1.86], "Si163": [-0.55, 3.39, 2.86], "Si184": [2.06, 0.71, 3.94], "O244": [0.0, -2.09, 4.23], "O141": [-2.42, -3.51, 1.91], "Sn28": [2.01, -0.74, -4.25], "Si162": [0.4, -3.6, 3.64], "Si177": [-3.76, -3.36, 2.88]}, "top, those over 0.1 Å from the start": {"H272": [0.0, 0.0, 0.0], "H271": [-0.36, -0.5, 0.62], "O118": [2.32, 0.99, 0.29], "Sn44": [-1.4, -2.01, 1.25]}, "end, those over 0.1 Å from the start": {"H272": [-0.01, -0.34, 0.13], "H271": [-1.15, -0.88, 2.32], "Sn42": [0.48, 1.23, 1.08], "Sn33": [0.4, -1.42, -1.58], "Sn44": [-2.09, 1.17], "O227": [0.53, -3.03, 2.01], "O212": [1.0, 3.1, 2.01], "O68": [0.87, -2.24, -3.37], "Si163": [-0.51, 3.29, 2.79]}}, "run_times": ["r²SCAN relaxation in our DFT code (270 atoms): 78 s on 16 vCPUs (AMD EPYC).", "r²SCAN single point with a search for lower states in our DFT code, 5 runs (269 to 271 atoms): 179 to 904 s each on 16 vCPUs (AMD EPYC, AMD EPYC 9755, Intel Xeon).", "sketches of the reaction's routes from a model of springs: 5 s on 2 vCPUs (AMD EPYC).", "searches for saddles and their ends with a learned potential, and not DFT (271 atoms): 16 s on one shared H100.", "r²SCAN single point in our DFT code, 2 runs (271 atoms): 64 to 72 s each on 16 vCPUs (Intel Xeon).", "r²SCAN relaxation of a reaction's end in our DFT code, 5 runs (269 to 271 atoms): 119 to 2,290 s each on 16 vCPUs (AMD EPYC, Intel Xeon).", "search of the reaction's routes with the learned potential PET-MAD (271 atoms): 1,008 s on 16 vCPUs (AMD EPYC).", "r²SCAN elastic band in our DFT code (271 atoms): 1,039 s on 16 vCPUs (AMD EPYC).", "HSE06 relaxation in our DFT code (270 atoms): 419 s on 16 vCPUs (AMD EPYC).", "HSE06 single point with a search for lower states in our DFT code (270 atoms): 41 s on one H200.", "HSE06 relaxation of a reaction's end in our DFT code, 3 runs (269 to 271 atoms): 500 to 739 s each on 16 vCPUs (AMD EPYC, Intel Xeon).", "HSE06 elastic band in our DFT code (271 atoms): 5,204 s on 32 vCPUs (AMD EPYC 9755).", "HSE06 single point with a search for lower states in our DFT code, 3 runs (271 atoms): 896 to 1,180 s each on 32 vCPUs (AMD EPYC).", "HSE06 single point with a search for lower states in our DFT code (269 atoms): 51 s on one H100.", "HISS single point with a search for lower states in our DFT code, 2 runs (271 atoms): 1,219 to 1,977 s each on 32 vCPUs (AMD EPYC, Intel Xeon).", "HISS single point with a search for lower states in our DFT code (270 atoms): 66 s on one H200.", "HISS single point with a search for lower states in our DFT code, 2 runs (269 to 271 atoms): 61 to 115 s each on one H100.", "RPBE single point with a search for lower states in our DFT code, 5 runs (269 to 271 atoms): 138 to 242 s each on 16 vCPUs (AMD EPYC, AMD EPYC 9755, Intel Xeon).", "r²SCAN+rVV10 single point with a search for lower states in our DFT code, 5 runs (269 to 271 atoms): 166 to 732 s each on 16 vCPUs (AMD EPYC, AMD EPYC 9755, Intel Xeon).", "r²SCAN displacements of hydrogen in our DFT code, 3 runs (271 atoms): 514 to 920 s each on 16 vCPUs (AMD EPYC, AMD EPYC 9755)."]}